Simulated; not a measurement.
{"formula": "CsRbSnSe3", "space_group": "C2/m", "property": "Bader charges", "method": {"name": "r²SCAN+rVV10, with Bader's analysis of the density", "program": "our DFT code", "known_error": "In our tests on over 100 crystals, our DFT code's and VASP's mean charges of an element differed by 0.01 e in the median, and by about 0.3 e at most, in perchlorates, where our DFT code's match a calculation with all the electrons."}, "notes": ["Sites are numbered by element in the order of the structure's list, and are given only where an element's atoms differ by 0.05 e or more.", "A Bader charge is not an oxidation state: in a salt it's usually smaller, and in an alloy it also counts how the atoms share the space.", "Our own script averages the atoms' charges, and gives any maximum of the density on a bond between two like atoms of a non-metal or metalloid to those atoms.", "The values leave out spin–orbit coupling.", "The remaining notes are on the crystal's structure and ground state.", "The gap in r²SCAN+rVV10 is typically 20 to 30% too narrow, by our tests."], "structure": {"cell": {"a": 14.477, "b": 7.343, "c": 10.435, "beta": 125.81}, "sites": [["Cs", "4i", 0.1926, 0, 0.822], ["Rb", "4i", 0.4141, 0, 0.6333], ["Sn", "4i", 0.1264, 0, 0.1948], ["Se", "4g", 0, 0.2618, 0], ["Se", "4i", 0.119, 0, 0.4251], ["Se", "4i", 0.3145, 0, 0.2417]], "relaxed_in": "r²SCAN+rVV10", "starting_structure": "a calculated one from the Open Quantum Materials Database"}, "values": {"mean_charges_e": {"Cs": 0.81, "Rb": 0.82, "Sn": 1.26, "Se": -0.96}, "charges_of_unlike_sites_e": {"Se1": -0.89, "Se2": -0.98, "Se3": -1.01}, "mean_basin_volumes_Å3": {"Cs": 41.0, "Rb": 29.8, "Sn": 21.5, "Se": 44.1}}, "ground_state": {"method": "r²SCAN+rVV10", "program": "our DFT code", "energy_above_hull_meV_per_atom": 0, "magnetic_order": "none"}, "notes_on_the_results": {"notes": ["The remaining notes are on the crystal's structure and ground state.", "The crystal's relaxation began in space group P-1 with 12 atoms in the primitive cell, and ended within 0.03 Å of the higher symmetry of space group C2/m."]}, "run_times": {"this_property": ["Our DFT code, r²SCAN+rVV10 single point with Bader charges (12 atoms, 90 k-points): 29 s on 16 vCPUs (Intel Xeon)."]}}